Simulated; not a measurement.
{"formula": "SrAg2F8", "space_group": "I422", "property": "quasiparticle band gap", "method": {"name": "G₀W₀ from r²SCAN with the DFT code's correction for the incomplete basis, without phonons or spin–orbit coupling, but for the values that name the coupling", "program": "The DFT code, with the basis correction from", "known_error": "In our tests on 29 compounds of Ag, G₀W₀ from r²SCAN with the basis correction and the self-energy's diagonal alone missed 16 measured band gaps by 0.2 eV on average (by 7% in the median) and by 0.4 at worst, and was too wide in 4 and too narrow in 12. It lay from 0.27 eV below to 0.70 eV above the 13 measured optical gaps, which excitons can lower, and differed from them by 9% in the median. Spin–orbit coupling was included in those tests."}, "notes": ["For the gap with spin–orbit coupling, each band edge is moved as the coupling moves it in r²SCAN.", "Excitons absorb light below this gap: in our calculations on halides by 0.1 eV in a network with a narrow gap, as in PbI₂, and by 0.5 to 2.3 eV where the gap is wide or the complexes are separate, as in NaCl, LiF and Cs₂TiBr₆.", "Coordinates of k are in the reciprocal axes of the conventional cell."], "values": {"band_gap_eV": 5.3, "gap_type": "indirect", "valence_top_at": "zone-boundary point k = (0, 0, 1)", "conduction_bottom_at": "zone-boundary point k = (0.5, 0.5, 0)", "least_direct_gap_eV": 5.46, "least_direct_gap_at": "zone-boundary point k = (0.5, 0.5, 0)", "numerical_error_eV": 0.25, "quasiparticle_weight_at_valence_top": 0.75, "quasiparticle_weight_at_conduction_bottom": 0.77, "gap_between_the_same_states_in_r²SCAN_eV": 1.98, "gap_between_the_same_states_with_bare_exchange_eV": 12.7, "band_gap_with_spin_orbit_eV": 5.28, "least_direct_gap_with_spin_orbit_eV": 5.45}, "structure": {"cell": {"a": 5.582, "c": 11.26}, "sites": [["Ag", "4d", 0, 0.5, 0.25], ["Sr", "2a", 0, 0, 0], ["F", "16k", 0.1703, 0.3194, 0.8684]], "relaxed_in": "r²SCAN", "starting_structure": "a calculated one, made by putting other elements into a structure from the Materials Project or the Crystallography Open Database and relaxing it with the learned potential PET-OMat"}, "ground_state": {"method": "r²SCAN", "program": "dft", "energy_above_hull_meV_per_atom": 0, "band_gap_eV": 1.98, "magnetic_order": "none"}, "notes_on_the_results": {"notes": ["On 32 k-points, with the screening and the empty bands cut off at 100 eV, G₀W₀'s gap is an unconverged 5.24 eV between the final edge states. Extrapolating the mesh, from 16 and 32 points, changes that by −0.01 eV. The DFT code's own correction for the incomplete basis, taken from two further runs on that finer mesh, one without it and one with it and with the program's own choice of bands and screening cutoff, changes it by +0.07 eV. The numerical error is about ±0.25 eV, mostly from the basis. The basis's share of that error isn't measured for this crystal, but is taken as 40% of the correction, and at least 0.25 eV.", "G₀W₀ more than doubles r²SCAN's gap, so it depends more than usual on that start. In our tests on 14 such crystals (with an extrapolated basis), a start from HSE06 gave 0.1 to 1.3 eV more, with a median of 0.45.", "The compact d levels of Ag converge very slowly with the basis in GW, so where they form a band edge, the gap rests on the DFT code's correction for that basis, and may be off by a few tenths of an eV.", "Spin–orbit coupling changes r²SCAN's gap by under 0.02 eV.", "As is usual, this G₀W₀ takes only the self-energy's diagonal, and linearises the quasiparticle equation. The weights Z are from the runs without the basis correction.", "The DFT code gives the quasiparticle levels and their correction for the basis, and our own scripts extrapolate them in k-points and interpolate them onto a denser mesh of k-points."]}, "run_times": {"this_property": ["G₀W₀@r²SCAN quasiparticle energies with their ground state, 2 runs (11 atoms, 450 bands, 100 eV screening cutoff): 19 s (16 k-points) and 29 s (32 k-points) on 4 vCPUs (AMD EPYC).", "r²SCAN single point with band energies (11 atoms, 75 k-points, bands at 5 k-points): 9 s on 4 vCPUs (Intel Xeon Platinum 8488C).", "G₀W₀@r²SCAN quasiparticle energies without the basis correction, with their ground state (11 atoms, 32 k-points, 450 bands, 100 eV screening cutoff): 33 s on 4 vCPUs (Intel Xeon).", "G₀W₀@r²SCAN quasiparticle energies with the basis correction, with their ground state (11 atoms, 32 k-points, 289 bands, 101 eV screening cutoff): 37 s on 4 vCPUs (Intel Xeon).", "r²SCAN+SOC single point with band energies (11 atoms, 75 k-points, with a search for the band edges over many further k-points): 3 s on one H100 GPU.", "Together these used 8.5 vCPU-minutes and 3 s of an H100."]}}